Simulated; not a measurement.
{"formula": "NiPt3Si4", "space_group": "P2_1/m", "property": "vacancy", "of": {"defect": "Pt vacancy", "site": ["Pt", "2e", 0.9995, 0.25, 0.841], "charge": 0}, "method": {"name": "r²SCAN supercell, relaxed in a fixed cell", "program": "dft", "known_error": "In 25 pure metals the vacancy's energy was 0.3 eV from the measured one on average and up to 1.1 eV off; no alloy or metallic compound was checked, and of magnetic compounds only two oxides, whose O vacancies were 0.3 and 0.9 eV too high."}, "notes": ["It is in a supercell of 96 atoms that repeats every 11.0 Å.", "In the compound the chemical potential of Pt is at most its element's, and wherever it is lower, the vacancy costs less by as much.", "An element's sites are numbered in the order in which the structure lists them.", "The values leave out spin–orbit coupling."], "structure": {"cell": {"a": 5.475, "b": 3.542, "c": 11.809, "beta": 90.08}, "sites": [["Ni", "2e", 0.002, 0.25, 0.3491], ["Pt", "2e", 0.5013, 0.25, 0.9006], ["Pt", "2e", 0.503, 0.25, 0.4035], ["Pt", "2e", 0.9995, 0.25, 0.841], ["Si", "2e", 0.306, 0.25, 0.7001], ["Si", "2e", 0.3152, 0.25, 0.217], ["Si", "2e", 0.82, 0.25, 0.0419], ["Si", "2e", 0.8422, 0.25, 0.5395]], "relaxed_in": "r²SCAN", "starting_structure": "an ordered model of a disordered alloy, made by putting other elements into a structure from the Materials Project or the Crystallography Open Database and relaxing it with the learned potential PET-OMat"}, "values": {"formation_energy_with_its_atom_put_in_its_element_eV": 1.67, "the_same_with_no_atom_moved_eV": 2.58, "element_as": "fcc Pt (space group Fm-3m)", "change_of_net_moment_muB": 0.0}, "ground_state": {"method": "r²SCAN", "program": "dft", "energy_above_hull_meV_per_atom": 5, "magnetic_order": "none"}, "notes_on_the_results": {"notes": ["Of the sites that DFT relaxed, the cheapest is Pt3.", "Relaxing moves the nearest atoms: 6 Si by 0.05 to 0.27 Å inwards; 2 Pt by 0.08 Å inwards on average. The only distance that shortens by 0.4 Å or more, to under 3.6 Å, is Si–Si, from 3.54 to 3.13 Å.", "A learned potential (PET-OMat) gave DFT its first guesses, and found no other low minimum by pushing the atoms around this vacancy. Also relaxed: Pt1, 0.32 eV higher (its largest move is Si's 0.26 Å); Pt2, 0.73 eV higher (its largest move is Si's 0.32 Å and its shortest new contact is Si–Si at 3.02 Å). That comparison is only on the relaxation's coarser k-points."]}, "run_times": {"this_property": ["The learned potential PET-OMat, relaxations of a supercell with a vacancy (95 atoms, 3 defect positions): 66 s on 16 vCPUs (AMD EPYC).", "r²SCAN relaxation in a fixed cell, 5 runs (12 k-points): from 82 s (95 atoms, 4 steps) to 2.4 min (95 atoms, 5 steps) on 16 vCPUs (AMD EPYC), summing to 8.8 min.", "r²SCAN single point, 13 runs: from 25 s (16 atoms, 648 k-points) to 5.5 min (95 atoms, 108 k-points) on 16 vCPUs (AMD EPYC), summing to 25 min.", "r²SCAN single point (16 atoms, 72 k-points): 17 s on 4 vCPUs (AMD EPYC).", "Together these used 9.3 vCPU-hours.", "Its runs, timed or not, include those on the perfect crystal, but not any shared ones behind its element's energy."]}}